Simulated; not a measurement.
{"formula": "MgB2", "space_group": "P6/mmm", "property": "relaxed structure and ground state", "method": {"name": "HSEsol", "program": "dft", "in_general": "The crystal is relaxed with density functional theory in a plane-wave PAW code, using HSEsol, a hybrid of PBEsol with a quarter of exact exchange at short range, with spin. DFT starts from a learned potential's guess (PET-MAD or PET-OMat) where that lies near the starting structure, and from the starting structure too where the guess goes far. A few collinear magnetic orders are tried wherever a moment survives, and the relaxation keeps the starting symmetry unless such an order lowers it. All this is at 0 K, for perfectly ordered crystals, without zero-point energy, spin–orbit coupling, a Hubbard U or long-range dispersion forces. Here r²SCAN relaxes each crystal first and searches its magnetic orders. HSEsol then relaxes it again on a coarser k-mesh, and its energy is corrected to the usual mesh by the change that r²SCAN shows between the two. In HSE06, where we tested it, that leaves an error of about 2 meV per atom in an insulator, and up to 20 in a metal. Where both functionals give a crystal no moments and a gap of over 0.15 eV, and r²SCAN shows that the coarser mesh displaces its structure, that is corrected in the same way.", "caveats": ["HSEsol keeps HSE06's screening length, which HSE06's authors chose partly by its agreement with 13 solids' measured band gaps."]}, "notes": ["HSEsol began from r²SCAN's result, and ran on a coarser k-mesh. Its energy is corrected to the usual mesh by the change that r²SCAN shows between the two, which in a metal leaves it uncertain by 5 to 20 meV per atom."], "values": {"volume_Å3_per_atom": 9.41, "density_g_per_cm3": 2.7, "formation_energy_eV_per_atom": -0.127, "band_gap_eV": 0.0, "magnetic_order": "none"}, "structure": {"cell": {"a": 3.063, "c": 3.475}, "sites": [["Mg", "1a", 0, 0, 0], ["B", "2d", "1/3", "2/3", 0.5]], "relaxed_in": "HSEsol", "starting_structure": "a measured one from the Crystallography Open Database", "before_relaxation": {"space_group": "P6/mmm", "cell": {"a": 3.085, "c": 3.523}, "sites": [["Mg", "1a", 0, 0, 0], ["B", "2d", "1/3", "2/3", 0.5]]}}, "measured": ["Measured at an unlisted temperature: a = 3.085 Å and c = 3.523 Å (J. Appl. Chem. USSR, engl. trans. 44, 970, 1971; COD 1000026). The relaxed volume is 2.8% smaller."], "notes_on_the_results": {"notes": ["Relaxed MgB₂: space group P6/mmm, 3 atoms in the primitive cell, 9.41 Å³ per atom, 2.70 g/cm³", "Neighbours: Mg has 12 B at 2.48 Å and 6 Mg at 3.06 Å. B has 3 B at 1.77 Å and 6 Mg at 2.48 Å.", "Formation energy: −0.127 eV per atom, from hcp Mg (space group P6_3/mmc) and α-rhombohedral B (space group R-3m).", "Magnetism: no moments.", "r²SCAN had relaxed the crystal to 9.55 Å³ per atom.", "Band gap (HSEsol): none, so it is a metal."]}, "run_times": {"this_calculation": ["r²SCAN single point, 5 runs (3 atoms): from 1 s (1,440 k-points, light settings) to 4 s (9,196 k-points) on 4 vCPUs (Intel Xeon), summing to 10 s.", "r²SCAN relaxation (3 atoms, 1,584 k-points, 5 steps): 4 s on 4 vCPUs (Intel Xeon).", "r²SCAN relaxation (3 atoms, 9,196 k-points, 5 steps): 31 s on 16 vCPUs (Intel Xeon).", "HSEsol relaxation (3 atoms, 900 k-points, 5 steps): 42 s on 16 vCPUs (Intel Xeon).", "Together these used 20 vCPU-minutes."]}}